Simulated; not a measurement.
{"formula": "CaSnCl4", "space_group": "C2/m", "property": "refractive index and optical absorption", "method": {"name": "r²SCAN+rVV10 by independent particles, moved to HSE06's gap, without excitons, local fields, phonons or spin–orbit coupling", "program": "dft", "known_error": "In our tests on 54 crystals with direct gaps over 1.2 eV, it missed the refractive index measured below the gap by 3% on average, while Abbe numbers were about a quarter too high, and absorption near the edge was often only half the measured."}, "notes": ["Local fields would lower the index and the absorption most for light polarised perpendicular to its layers. In our tests on four layered semiconductors, that index less the one within the layers was 0.2 to 0.6 too high, so a large birefringence may be half the real one, and a small one many times too small or of the wrong sign.", "The onsets share the error of HSE06's gap. In our tests on 31 oxides and halides of Zn, Cd, Ga, In, Ge, Sn or Sb, HSE06's gap was nearly always narrower than the measured one, by 0.55 eV on average.", "Coordinates of k are in the reciprocal axes of the conventional cell.", "The remaining notes are on the crystal's structure and ground state.", "The gap of a halide in r²SCAN+rVV10 is typically 25 to 35% too narrow, by our tests."], "caution": "Some of these results are doubtful; see the notes after them.", "values": {"refractive_index_at_long_wavelengths": 1.93, "electronic_permittivity": 3.71, "refractive_index_at_589_nm": 1.99, "refractive_index_at_589_nm_by_polarisation": {"nearly perpendicular to the bc plane": 1.92, "along b": 2.01, "at 4° from c": 2.04}, "birefringence_at_long_wavelengths": 0.11, "birefringence_at_589_nm": 0.119, "abbe_number": 20, "onset_of_direct_absorption_at_1_per_μm_eV": 3.98, "onset_above_band_gap_eV": 0.16, "onset_of_direct_absorption_at_10_per_μm_eV": 4.56, "direct_absorption_at_589_nm_per_μm": 0, "efficiency_of_an_ideal_solar_cell_0.5_μm_thick_by_direct_absorption_percent": 0.0}, "structure": {"cell": {"a": 13.47, "b": 4.129, "c": 7.262, "beta": 121.92}, "sites": [["Ca", "2a", 0, 0, 0], ["Sn", "2d", 0, 0.5, 0.5], ["Cl", "4i", 0.1268, 0, 0.8053], ["Cl", "4i", 0.3764, 0, 0.7206]], "relaxed_in": "r²SCAN+rVV10", "starting_structure": "a calculated one, made by putting other elements into a structure from the Materials Project or the Crystallography Open Database and relaxing it with the learned potential PET-OMat"}, "ground_state": {"method": "r²SCAN+rVV10", "program": "dft", "energy_above_hull_meV_per_atom": 62, "magnetic_order": "none"}, "notes_on_the_results": {"notes": ["Every transition is moved up by 0.60 eV, which makes the least direct gap 3.94 eV, as in HSE06. The band gap in HSE06 is 3.81 eV, and without phonons nothing is absorbed between the two.", "The transition across r²SCAN+rVV10's least direct gap, at the zone-boundary point k = (0, 0, 0.5), is allowed: its Kane energy 2|p|²/m is 1.54 eV, as a mean over polarisations.", "Some polarisation reaches 1 per μm at 3.94 eV, and at 4.40 eV all of them do, a spread of 0.46 eV. The first polarisation lies nearly perpendicular to the ab plane and the last along b, 90° apart.", "Up to 11 eV, the mean ε₂, smoothed by 0.1 eV, has peaks of 4.4 at 5.1 eV, 4.3 at 5.6 eV, 5.4 at 6.8 eV and 2.9 at 9.6 eV.", "Spin–orbit coupling, which is left out, narrows the least direct gap by 0.06 eV, and may move the onsets by as much.", "The remaining notes are on the crystal's structure and ground state.", "Another structure of this formula, one from OQMD in space group Cmmm, lies 6 meV per atom below the crystal."]}, "run_times": {"this_property": ["HSE06 single point with band energies (6 atoms, 36 k-points, bands at 4 k-points): 20 s on 16 vCPUs (Intel Xeon).", "r²SCAN+rVV10 single point with independent-particle optics (6 atoms, 108 k-points, 62 bands, k·p interpolation between the k-points): 27 s on 4 vCPUs (AMD EPYC).", "r²SCAN+rVV10 single point with independent-particle optics (6 atoms, 108 k-points, 1 k-point for the optics, 19 empty bands): 14 s on 4 vCPUs (AMD EPYC).", "Together these used 8.1 vCPU-minutes."]}}